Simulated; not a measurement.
{"formula": "BaMg2Bi2", "space_group": "P-3m1", "property": "point defect", "of": {"defect": "Al on Mg's site"}, "method": {"name": "DD-RSH-CAM supercell at one k-point, with the atoms held where r²SCAN+rVV10 left them after a search in PBEsol, and corrected for its size", "program": "VASP 6.6.1, with our DFT code for the band gap and the permittivities, and pydefect 0.10.1 for the correction", "known_error": "Seventeen donors' levels were 0.19 eV from measured ones on average, but the six deeper than 0.1 eV were 0.4 off and the worst 1.7."}, "notes": ["Charges from +1 to −1 were calculated, in a supercell of 50 atoms whose images lie 11.8 Å apart. There, at one mean-value k-point, away from Γ, VASP relaxed eight defect structures with PBEsol, and then, with r²SCAN+rVV10, the best at each charge that the defect held. A relaxation stops, often at its first step in the second functional, once it is predicted to gain under 4 meV more in the first or 8 meV in the second, and that gain is counted. One that runs out of steps may have up to 50 meV left. The size correction (after Kumagai and Oba) uses a static permittivity of 15.5 to 17.2 by axis.", "Only the nearest neighbours are listed, so longer bonds may be left out.", "The remaining notes are on the crystal's structure and ground state.", "The ground state's two gaps alone don't show whether spin–orbit coupling has inverted the bands.", "Without spin–orbit coupling, the gap in r²SCAN+rVV10 of a compound of Pb, Bi or Po can be far wider than the real one, as it is in PbTe and Bi₂Te₃.", "With spin–orbit coupling a gap in r²SCAN+rVV10 is usually too narrow, unless the bands are inverted, so it needn't be nearer the real one than the gap without."], "caution": "Some of these results are doubtful; see the notes after them.", "structure": {"cell": {"a": 4.864, "c": 8.247}, "sites": [["Ba", "1a", 0, 0, 0], ["Mg", "2d", "1/3", "2/3", 0.3778], ["Bi", "2d", "1/3", "2/3", 0.7357]], "relaxed_in": "r²SCAN+rVV10", "starting_structure": "a measured one from the Crystallography Open Database"}, "values": {"host_band_gap_eV": 1.23, "stable_charges": [1, 0], "transition_levels": [{"charges": "+1/0", "above_valence_band_eV": null, "below_conduction_band_eV": null}]}, "ground_state": {"method": "r²SCAN+rVV10", "program": "our DFT code", "energy_above_hull_meV_per_atom": 0, "magnetic_order": "none"}, "notes_on_the_results": {"notes": ["VASP then ran DD-RSH-CAM on two of the defect's structures and on the perfect cell, with the atoms held. Those are the states that were stable in r²SCAN or might become so, and the hybrid hasn't tested any other charge. The valence-band top is the perfect cell's highest level, moved by r²SCAN's step from its k-point to the true top, and the gap of 1.2 eV is DD-RSH-CAM's by our DFT code. These values leave out spin–orbit coupling, which narrows the ground state's gap by 0.59 eV. DD-RSH-CAM's share of exact exchange falls from 100% at short range to 10% at long range, which is the inverse of the crystal's electronic permittivity, and is half way between at 0.4 Å.", "A carrier is widely spread in the hybrid. In so small a cell its exchange with itself and the size correction then make its level too deep, so that isn't settled.", "As the Fermi level rises through the gap, the defect's charge goes from +1 to 0. (+1/0) isn't settled, and came out 1.06 eV above the valence-band top and 0.17 eV below the conduction-band bottom. No negative state was found to be stable in the gap.", "Counting from the valence-band top, the study from r²SCAN+rVV10's energies, in HSE06's gap of 1.1 eV, has (+1/0) shallow, under 0.01 eV from the conduction-band bottom by a hydrogen-like model.", "At a charge of +1, it has 4 Bi at 2.82 to 2.86 Å and 3 Mg at 3.52 Å, where Mg had 4 Bi at 2.96 Å and 3 Mg at 3.46 Å. At a charge of 0, with one unpaired electron, it has 4 Bi at 2.86 to 2.89 Å and 3 Mg at 3.50 to 3.53 Å, where Mg had 4 Bi at 2.96 Å and 3 Mg at 3.46 Å.", "At a charge of 0 a carrier has a wide orbital, which in so small a cell gains up to 0.15 eV too much by exchange with itself, so it may be bound that much less.", "At a charge of −1 the extra electrons spread widely from each of the search's usual starting structures that settled in PBEsol, whose conduction band lies too low. So four distorted starting structures were relaxed again at a k-point where that band lies 0.18 eV higher. None gave a settled structure with those electrons localised in the gap. A DX centre isn't ruled out."]}, "run_times": {"this_property": ["Our DFT code, r²SCAN DFPT permittivity and Born charges with their ground state (5 atoms, 196 k-points, 847-point k-mesh for the density and further k-points of its own for the field's response): 58 s on 16 vCPUs (AMD EPYC).", "Our DFT code, RPA@r²SCAN dielectric matrix at one q-point with its ground state (5 atoms, 4 k-points, 705 empty bands, 150 eV screening cutoff): 9 s on 16 vCPUs (AMD EPYC).", "Our DFT code, DD-RSH-CAM single point (5 atoms, 144 k-points): 40 s on 16 vCPUs (AMD EPYC).", "Our DFT code, DD-RSH-CAM's screened stand-in single point with band energies (5 atoms, 144 k-points, bands at 2 k-points): 45 s on 16 vCPUs (AMD EPYC).", "Our DFT code, r²SCAN single point, 2 runs (5 atoms): 4 s (75 k-points) and 6 s (288 k-points) on 4 vCPUs (AMD EPYC).", "Our DFT code, r²SCAN single point with band energies, 4 runs (5 atoms): from 5 s (75 k-points, bands at 12 k-points) to 8 s (75 k-points, bands at 68 k-points) on 4 vCPUs (AMD EPYC), summing to 26 s.", "Our DFT code, HSE06 single point with band energies (5 atoms, 144 k-points, bands at 2 k-points): 38 s on 16 vCPUs (AMD EPYC).", "Our DFT code, r²SCAN DFPT Γ-point phonons, permittivity and Born charges with their ground state (5 atoms, 196 k-points, 847-point k-mesh for the density and further k-points of its own for the field's response): 57 s on 16 vCPUs (AMD EPYC).", "pydefect, finite-size charge corrections, 8 runs: 2 s each on 4 vCPUs, summing to 16 s.", "Its runs, timed or not, include those on the perfect crystal, and the semilocal search for the defect's structures."]}}